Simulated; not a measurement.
{"formula": "ScMnRu2C", "space_group": "P4/mmm", "property": "magnetic ground state among collinear orders", "method": {"name": "r²SCAN", "program": "dft", "known_error": "On metals of V to Ni other than oxides and halides in our tests, it told rightly whether a magnet has a net moment or is an antiferromagnet in 82 of 96, made strong magnets' net moments 14% too large on average, and gave moments to 13 of 22 that have no magnetic order. Its competing phases and elements may have used any of our builds. Put on one zero, their energies agreed within 0.13 meV per atom in nine of ten, but about one magnetic run in fifty ended in another state."}, "notes": ["The moments are spins alone, and a site's is that within a sphere whose radius is about 0.4 of its atom's shortest bond.", "Plain r²SCAN's moments in the antiferromagnetic metals that we tested were about right where the measured ones are large, but 1 to 2 μB too high where those are about 2 μB or less. Plain r²SCAN also gives moments, small or large, to many metals that have no magnetic order."], "caution": "Some of these results are doubtful; see the notes after them.", "structure": {"cell": {"a": 4.117, "c": 3.886}, "sites": [["Sc", "1a", 0, 0, 0], ["Mn", "1c", 0.5, 0.5, 0], ["Ru", "2e", 0, 0.5, 0.5], ["C", "1d", 0.5, 0.5, 0.5]], "relaxed_in": "r²SCAN", "starting_structure": "a calculated one from the Alexandria database"}, "values": {"magnetic_order": "antiferromagnetic", "kind_of_order_is_decided_in_this_method": true, "net_moment_μB_per_formula_unit": 0.0, "site_moments_μB": {"Mn": [2.73, -2.73], "C": [0.08, -0.08]}, "list_of_orders": [{"order": "the ground state's order (spins opposed in none of the Mn–Mn pairs at 3.87 Å and all at 4.13 Å)", "energy_meV_per_magnetic_atom": -170}, {"order": "spins opposed in none of the Mn–Mn pairs at 3.87 Å and half at 4.13 Å", "energy_meV_per_magnetic_atom": -139}, {"order": "spins opposed in all of the Mn–Mn pairs at 3.87 Å and all at 4.13 Å", "energy_meV_per_magnetic_atom": -78}, {"order": "spins opposed in all of the Mn–Mn pairs at 3.87 Å and half at 4.13 Å", "energy_meV_per_magnetic_atom": -45}, {"order": "parallel spins", "energy_meV_per_magnetic_atom": 0}]}, "ground_state": {"method": "r²SCAN", "program": "dft", "energy_above_hull_meV_per_atom": 15}, "notes_on_the_results": {"notes": ["By their coarse meshes of k-points, the list's energies can be several meV off.", "Spins are parallel out to 3.89 Å, and opposed in all of the Mn–Mn pairs at 4.12 Å and in all at 5.66 Å. The spins form alternating (110) layers, 2.9 Å apart.", "This is the lowest state found from seven collinear starts. The list's distances and energies, per Mn, are from rougher runs with fewer k-points, on the structure relaxed from parallel spins. With the two compared states relaxed and with the full k-points, this state lies 168 meV per Mn below parallel spins. The list leaves out further states, from +10.8 up."]}}